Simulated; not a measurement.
{"material": "amorphous As₃₇Te₆₃", "nominal_atomic_percent": {"As": 37.0, "Te": 63.0}, "how_its_cells_were_made": "A learned potential (a NEP) cooled 6 melts of about 100 atoms (starting temperature 1200 K) at 0.7 K/ps, under 0.3 GPa, and another, PET-MAD, annealed them. VASP, in r²SCAN+rVV10 without spin, then relaxed each glass's atoms and volume at 0 K. The melts were cooled under a load, which was chosen to bring six trial glasses near their measured densities. So fast a quench leaves more disorder than a real glass has, and the composition may really crystallise or unmix.", "cell": "Number 5 of 6. One cell's values scatter about the glass's.", "atoms_in_the_cell": {"As": 36, "Te": 62}, "structure": {"method": "A learned potential's quench, last relaxed in r²SCAN+rVV10 by our DFT code.", "cubic_cell_side_angstrom": 14.825, "positions_angstrom": {"As": [[13.92, 6.05, 1.82], [11.58, 13.9, 12.21], [4.44, 8.46, 2.98], [10.94, 4.56, 2.56], [13.88, 12.49, 7.92], [5.79, 5.03, 11.66], [11.69, 5.35, 13.79], [6.43, 11.56, 3.23], [7.42, 2.39, 9.3], [11.59, 6.52, 1.21], [2.96, 6.68, 7.05], [2.19, 3.11, 2.97], [9.14, 9.6, 7.72], [0.95, 8.01, 8.0], [5.7, 3.83, 8.25], [0.04, 6.9, 14.5], [5.32, 9.33, 8.09], [7.29, 3.06, 2.74], [12.05, 9.52, 6.36], [7.22, 3.81, 6.32], [3.88, 8.76, 6.13], [12.69, 5.73, 5.32], [7.03, 13.77, 11.42], [7.85, 13.13, 13.69], [1.73, 9.96, 6.61], [3.7, 2.94, 4.98], [12.46, 0.28, 10.25], [1.88, 7.94, 0.95], [9.63, 10.82, 1.87], [1.1, 2.36, 10.95], [6.82, 5.69, 9.47], [3.66, 4.68, 1.75], [13.5, 5.14, 7.58], [2.89, 1.0, 1.82], [9.52, 14.6, 3.14], [7.15, 1.3, 5.81]], "Te": [[6.0, 14.23, 0.4], [0.98, 14.13, 2.63], [9.15, 12.67, 10.31], [10.12, 1.1, 11.4], [8.22, 10.07, 10.16], [8.87, 11.77, 6.18], [6.44, 0.22, 8.1], [11.57, 9.51, 3.09], [6.9, 10.7, 14.09], [10.22, 1.41, 5.07], [0.81, 3.86, 6.65], [6.17, 12.0, 5.82], [5.26, 12.03, 10.61], [0.01, 6.08, 10.99], [3.52, 7.47, 13.78], [11.99, 14.17, 2.38], [0.09, 12.96, 14.12], [13.48, 0.52, 13.46], [11.09, 12.45, 0.43], [5.52, 4.86, 4.61], [10.25, 6.29, 6.11], [7.21, 8.04, 6.88], [11.92, 3.04, 7.85], [7.63, 6.57, 12.85], [5.12, 0.89, 4.16], [0.21, 13.36, 10.14], [13.94, 8.08, 5.21], [8.65, 1.34, 1.11], [2.63, 4.47, 14.15], [3.85, 11.08, 2.88], [9.38, 9.49, 14.44], [0.79, 10.33, 1.07], [13.78, 3.54, 11.76], [0.35, 1.47, 8.35], [0.03, 0.19, 5.08], [2.81, 13.44, 6.63], [1.91, 8.85, 10.32], [13.16, 10.09, 8.72], [10.54, 4.35, 9.93], [1.77, 6.01, 4.8], [4.81, 7.41, 9.86], [12.48, 11.6, 4.76], [3.84, 12.59, 14.47], [13.44, 9.14, 14.26], [11.7, 13.94, 8.02], [11.49, 2.64, 0.75], [12.07, 7.38, 12.13], [2.17, 1.51, 14.2], [2.46, 11.33, 8.69], [8.51, 5.38, 2.28], [3.16, 0.81, 8.2], [5.59, 3.25, 0.74], [12.89, 2.08, 4.4], [2.39, 4.51, 10.4], [7.05, 8.95, 3.33], [6.33, 2.44, 11.69], [14.19, 3.54, 1.04], [9.25, 4.42, 13.44], [14.22, 11.31, 11.96], [10.76, 6.91, 8.76], [5.77, 7.84, 0.78], [3.54, 13.76, 11.95]]}}, "density": {"method": "The volume that VASP's r²SCAN+rVV10 gave after the learned potential's quench.", "known_error": "It was about 4% under the measured density in 32 chalcogenide glasses and films.", "g_per_cm3": 5.41}, "thermal_conductivity": {"method": "Calculated by the harmonic theory of Allen and Feldman, in r²SCAN+rVV10 without spin, by our plane-wave PAW DFT code. That relaxed the cell's atoms again at its volume, to 0.003 eV/Å, and found its force constants by perturbation theory, at 300 eV and Γ. They were interpolated to 4×4×4 wavevectors. The long-ranged forces of the Born charges are left out in this cell, where the filled and empty levels at that k-point, which may be a defect's, lie within 0.5 eV, and the levels there are smeared by 0.05 eV. A mode's diffusivity sums its couplings to the others by the heat flux, and we gave that sum's delta function a Gaussian's standard deviation of 0.29 meV, which is four spacings of the lower half of the modes. The modes have Bose–Einstein statistics, and the structure is frozen at every temperature. Anharmonicity, the long free paths of sound waves, any electrons' heat and a film's interfaces are left out.", "known_error": "It usually reads low, and it failed its check on changes. For about 35 chalcogenide glasses and films at room temperature, it gave a median of about 0.75 of the measured value, and 0.6 to 1.15 for eight in ten. Most bulk selenides read about 0.7, as did Ge₂Sb₂Te₅, the best-measured film, while one laboratory's films and two Te-rich glasses mostly read high. It followed the changes among bulk Ge–Ga–Se glasses, but among like tellurides it did worse than assuming none. Other temperatures are unchecked, and many such glasses soften or crystallise below 600 K.", "at_300_k_w_per_m_k": 0.12, "along_x_y_and_z_at_300_k_w_per_m_k": [0.131, 0.111, 0.118], "by_temperature_w_per_m_k": {"100 K": 0.114, "150 K": 0.117, "200 K": 0.119, "250 K": 0.12, "300 K": 0.12, "400 K": 0.12, "500 K": 0.121, "600 K": 0.121}}, "run_times": ["r²SCAN+rVV10 relaxation, perturbation theory and Allen–Feldman sums in our DFT code (98 atoms): 902 s on 16 vCPUs (AMD EPYC)."]}